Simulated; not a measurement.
{"formula": "Tl2NbO3F", "space_group": "I4mm", "property": "spin–orbit splittings at the band edges", "method": {"name": "r²SCAN with spin–orbit coupling", "program": "dft", "known_error": "In our tests on 11 semiconductors with no atom heavier than tellurium, r²SCAN's split-off energies were typically 5% under the measured ones (in Carrier and Wei, arXiv:cond-mat/0403409), while its gaps are usually too narrow, and its spin splittings have had only one test against measurement (Sakano et al., arXiv:1205.3005)."}, "notes": ["The bands, and so the gap, were made self-consistent with spin–orbit coupling, with no atom moved.", "Coordinates of k are in the reciprocal axes of the conventional cell.", "The remaining notes are on the crystal's structure and ground state.", "The gap in r²SCAN+rVV10 is typically 20 to 30% too narrow, by our tests."], "structure": {"cell": {"a": 3.941, "c": 14.914}, "sites": [["Tl", "2a", 0, 0, 0], ["Tl", "2a", 0, 0, 0.3163], ["Nb", "2a", 0, 0, 0.6557], ["O", "2a", 0, 0, 0.7775], ["O", "4b", 0, 0.5, 0.1378], ["F", "2a", 0, 0, 0.5071]], "relaxed_in": "r²SCAN+rVV10", "starting_structure": "a calculated one, made by putting other elements into a structure from the Materials Project or the Crystallography Open Database and relaxing it with the learned potential PET-OMat"}, "values": {"r²SCAN_gap_without_the_coupling_eV": 2.15, "r²SCAN_gap_with_the_coupling_eV": 2.14, "valence_top_at": "near k = (0.43, 0, 1)", "conduction_bottom_at": "Γ", "valence_spin_splitting_meV": 0, "conduction_spin_splitting_meV": 0, "conduction_spin_splitting_coefficient_α_eV_Å": "under 0.05"}, "ground_state": {"method": "r²SCAN+rVV10", "program": "dft", "energy_above_hull_meV_per_atom": 0, "magnetic_order": "none"}, "notes_on_the_results": {"notes": ["Without the coupling, neither edge is a threefold level that lies clear of the other bands, so no split-off energy is given.", "Spins at the valence edge: the band's two branches lie within 1 meV of each other. The edge is a valley away from the k-points at which time reversal makes them meet, so it has no linear coefficient.", "Spins at the conduction edge: the band's two branches lie within 1 meV of each other. Near Γ they have no splitting that is linear in k, or one with a coefficient under 0.05 eV Å."]}, "run_times": {"this_property": ["r²SCAN single point, 2 runs (7 atoms): 5 s (72 k-points) and 9 s (400 k-points) on 4 vCPUs (AMD EPYC).", "r²SCAN single point with band energies, 2 runs (7 atoms, 72 k-points): 6 s (bands at 9 k-points) and 9 s (bands at 61 k-points) on 4 vCPUs (AMD EPYC).", "r²SCAN+SOC single point with band energies (7 atoms, 72 k-points, with a search for the band edges over many further k-points): 9 s on 16 vCPUs (Intel Xeon).", "Together these used 4.3 vCPU-minutes."]}}